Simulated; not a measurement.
{"formula": "Eu9MgB20O41S2", "space_group": "P6_3/m", "property": "relaxed structure and ground state", "method": {"name": "PBE+D3", "program": "dft", "in_general": "The crystal is relaxed with density functional theory in a plane-wave PAW code, using PBE+D3, with spin. That is PBE, a GGA functional, with the D3(BJ) correction for dispersion forces. DFT starts from a learned potential's guess (PET-MAD or PET-OMat) where that lies near the starting structure, and from the starting structure too where the guess goes far. A few collinear magnetic orders are tried wherever a moment survives, and the relaxation keeps the starting symmetry unless such an order lowers it. All this is at 0 K, for perfectly ordered crystals, without zero-point energy, spin–orbit coupling or a Hubbard U.", "caveats": ["The ground state's runs didn't search the filling of the open d or f shell, so a state of lower energy, perhaps with a gap, may have been missed."]}, "caution": "Some of these results are doubtful; see the notes after them.", "structure": {"cell": {"a": 8.287, "c": 25.081}, "sites": [["Eu", "6h", 0.0844, 0.3165, 0.25], ["Eu", "12i", 0.1083, 0.7679, 0.6014], ["Mg", "2b", 0, 0, 0], ["B", "4f", "1/3", "2/3", 0.528], ["B", "12i", 0.1367, 0.5008, 0.7001], ["B", "12i", 0.1336, 0.7272, 0.0398], ["B", "12i", 0.1453, 0.6289, 0.135], ["O", "4f", "1/3", "2/3", 0.5856], ["O", "6h", 0.4179, 0.3907, 0.25], ["O", "12i", 0.0271, 0.3959, 0.6551], ["O", "12i", 0.0784, 0.8529, 0.0534], ["O", "12i", 0.1171, 0.5943, 0.0761], ["O", "12i", 0.1783, 0.696, 0.6967], ["O", "12i", 0.185, 0.4813, 0.153], ["O", "12i", 0.2005, 0.7285, 0.5109], ["S", "4e", 0, 0, 0.1832]], "relaxed_in": "PBE+D3", "starting_structure": "a measured one from the Crystallography Open Database", "before_relaxation": {"space_group": "P6_3/m", "cell": {"a": 8.271, "c": 24.919}, "sites": [["Eu", "6h", 0.0898, 0.3155, 0.25], ["Eu", "12i", 0.1081, 0.7729, 0.6038], ["Mg", "2b", 0, 0, 0], ["B", "4f", "1/3", "2/3", 0.5313], ["B", "12i", 0.1357, 0.5019, 0.6999], ["B", "12i", 0.1386, 0.7328, 0.0377], ["B", "12i", 0.1447, 0.628, 0.1318], ["O", "4f", "1/3", "2/3", 0.5886], ["O", "6h", 0.4254, 0.3911, 0.25], ["O", "12i", 0.0259, 0.3968, 0.6538], ["O", "12i", 0.0858, 0.8592, 0.0527], ["O", "12i", 0.1127, 0.5926, 0.0728], ["O", "12i", 0.1796, 0.6971, 0.6939], ["O", "12i", 0.1845, 0.4806, 0.1484], ["O", "12i", 0.2042, 0.734, 0.5132], ["S", "4e", 0, 0, 0.1711]]}}, "values": {"volume_Å3_per_atom": 10.22, "density_g_per_cm3": 5.18, "formation_energy_eV_per_atom": -2.694, "band_gap_eV": 0.0, "magnetic_order": "ferromagnetic", "net_spin_moment_μB_per_formula_unit": 57.0, "largest_atomic_spin_moment_μB": 6.33}, "measured": ["The calculation began from the structure of COD 4127432 (Chi et al., Journal of the American Chemical Society, 2019, doi:10.1021/jacs.9b04627)."], "notes_on_the_results": {"notes": ["Relaxed Eu₉MgB₂₀O₄₁S₂: space group P6_3/m, 146 atoms in the primitive cell, 10.22 Å³ per atom, 5.18 g/cm³", "Neighbours: Eu1 has 6 O (3 at 2.51, 2 at 2.71 and 1 at 2.78 Å) and 2 S at 2.89 Å [3 more O at 3.38 to 3.44 Å]. Eu2 has 8 O at 2.38 to 2.70 Å and 1 S at 3.23 Å [2 more O at 3.11 to 3.26 Å]. Mg has 6 O at 2.12 Å [MgO₆ octahedron, angles 84 to 96°]. B1, B2 and B4 have 4 O at 1.43 to 1.50 Å. B3 has 3 O (1 at 1.37 and 2 at 1.38 Å). O1 has 1 B at 1.44 Å and 3 Eu at 2.43 Å. O2, O6 and O7 have 2 B at 1.47 to 1.50 Å (112 to 126° apart) and 2 Eu at 2.51 to 2.78 Å. O3 and O8 have 2 B at 1.38 to 1.49 Å (129 to 130° apart) and 1 Eu at 2.38 to 2.47 Å. O4 has 1 B at 1.37 Å, 1 Mg at 2.12 Å and 2 Eu at 2.46 and 2.55 Å. O5 has 2 B at 1.38 and 1.50 Å (124° apart) and 1 Eu at 2.70 Å. S has 6 Eu (3 at 2.89 and 3 at 3.23 Å). The shortest Eu–B distance is 3.00 Å, Eu–Mg 3.56 Å and Eu–Eu 3.98 Å.", "DFT ends in this structure both from the starting structure and from a learned potential's guess.", "Formation energy: −2.694 eV per atom, from bcc Eu (space group Im-3m, antiferromagnetic in PBE+D3), hcp Mg (space group P6_3/mmc), α-rhombohedral B (space group R-3m), O₂ molecules and orthorhombic S₈ (space group Fddd).", "A moment of about 6 μB marks Eu as trivalent, or nearly so. The real trivalent ion has no moment in its ground state, since its orbital moment, which is left out here, cancels its spin. PBE+D3 also puts its one empty majority-spin 4f level at or just above the Fermi level, which closes any real gap or makes it far too narrow.", "Magnetism: undecided, since a doubled cell would be over our limit of 160 atoms, and so no order that alternates from cell to cell was tried. The results here are for the lowest order that was found without doubling the cell, which is ferromagnetic, with a net moment of 57.00 μB per formula unit (μ₀M = 0.891 T). There too, the lowest states are too close to rank with confidence. The pairs that S bridges at over 140° are Eu–S–Eu at 6.01 Å (158°). The moments within atomic spheres, whose radii are about 0.4 of each atom's shortest bond and so grow with it, are Eu1 6.33, Eu2 6.19, O1 −0.04, S −0.19 μB.", "This is the lowest state found from 77 collinear starts. On the structure relaxed from parallel spins, rougher runs with fewer k-points give the states these energies in meV per Eu, by the share of pairs that are opposed: parallel, 0; none of Eu1–Eu2 at 3.98 Å, none of Eu1–Eu1 at 4.07 Å, all of Eu2–Eu2 at 5.67 Å and none of bridged Eu1–Eu2 at 6.01 Å, +0.5; 1/4 of Eu1–Eu2 at 3.98 Å, none of Eu1–Eu1 at 4.07 Å, half of Eu2–Eu2 at 5.67 Å and 1/4 of bridged Eu1–Eu2 at 6.01 Å, +2.9; all of Eu1–Eu2 at 3.98 Å, none of Eu1–Eu1 at 4.07 Å, none of Eu2–Eu2 at 5.67 Å and all of bridged Eu1–Eu2 at 6.01 Å, +10.9. With the full k-points, and relaxed only where that promised a gain, the best other state lies 0.5 meV per Eu higher. The list leaves out further states, from +4.7 up.", "Band gap (PBE+D3): none, or under 0.05 eV. Its Fermi level lies about 0.1 eV below a gap of about 2.9 eV, with 12 holes between them for every 146 atoms. The density of states at the Fermi level, averaged over about 0.1 eV, is 0.99 per eV per atom. Its spin polarisation is 100%, in favour of the majority spin. It is a half-metal: the minority spin has a gap of 4.20 eV, with the Fermi level 0.72 eV above the gap's lower edge. But PBE puts europium's filled 4f states too high, which often closes a gap, and makes what is said of the two spins unreliable. The electrons here nearly fill whole bands, so the real crystal may well be a semiconductor."], "on_the_method": {"caveats": ["A moment of about 6 μB marks Eu as trivalent, or nearly so. The real trivalent ion has no moment in its ground state, since its orbital moment, which is left out here, cancels its spin. PBE+D3 also puts its one empty majority-spin 4f level at or just above the Fermi level, which closes any real gap or makes it far too narrow.", "The density of states at the Fermi level, averaged over about 0.1 eV, is 0.99 per eV per atom. Its spin polarisation is 100%, in favour of the majority spin. It is a half-metal: the minority spin has a gap of 4.20 eV, with the Fermi level 0.72 eV above the gap's lower edge. But PBE puts europium's filled 4f states too high, which often closes a gap, and makes what is said of the two spins unreliable."]}}, "run_times": {"this_calculation": ["The learned potential PET-OMat, first guess at the structure, which DFT may not use (146 atoms): 31 s on 4 vCPUs (AMD EPYC).", "PBE+D3 single point, 82 runs (146 atoms, spin-polarised): from 30 s (9 k-points) to 13 min (32 k-points, light settings) on 16 vCPUs, summing to 6.6 h.", "PBE+D3 relaxation, 2 runs (146 atoms, spin-polarised): 7.8 min (32 k-points, 7 steps) and 7.9 min (50 k-points, 6 steps) on 16 vCPUs.", "PBE+D3 single point with band energies, 2 runs (146 atoms, 72 k-points, spin-polarised): 5.9 min (bands at 48 k-points) and 7.7 min (bands at 28 k-points) on 16 vCPUs.", "s-dftd3, D3 dispersion energies at several volumes (146 atoms): 3 s on 4 vCPUs (AMD EPYC).", "Together these used 114 vCPU-hours."]}}